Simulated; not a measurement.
{"formula": "La3Mg2In", "space_group": "P4/mmm", "property": "optical response and colour of a metal", "method": {"name": "r²SCAN", "program": "dft", "known_error": "In our tests on 21 metals, its reflectance near 633 nm missed the measured one by 4 percentage points in the median, but by 19 to 28 in copper, TiN and AuAl₂, and in an earlier test by 38 in VN."}, "notes": ["The spectrum is that of independent particles, without local fields or spin–orbit coupling. The free electrons' damping isn't calculated, but taken as 0.1 eV. The transitions between bands are smeared by 0.1 eV, and their lifetimes, which would smooth peaks and dips, are left out.", "A reflectance is a flat surface's at normal incidence, and the colour is that of its mirror reflection in daylight. They and ε are means over polarisations. The film is free-standing and has that mean ε, and the sunlight is AM1.5G. The sphere is far smaller than the wavelength, and a value for a range is a mean over photon energy.", "These are the figures of the magnetic order that is given, and can change much with that order. The plasma energy and colour can be far off if the moments are false. r²SCAN misplaces the f levels of La, so the transitions from or to them are unreliable.", "The lowest plasmon is taken as the first energy at which ε₁ rises through zero with an ε₂ under 2, or under 5 if that zero is sharp. The strongest peak of energy loss can lie far higher. Over 8 eV ε₁ often grazes zero, so the plasmon can be many eV wide, and another zero could have counted. Its energy hasn't been tested against measurement."], "caution": "The crystal's structure or ground state is in some doubt; see the notes after the results.", "values": {"unscreened_plasma_energy_of_free_electrons_eV": 2.9, "least_unscreened_plasma_energy_over_polarisations_eV": 2.78, "polarisation_of_plasmon_and_onset": "along c", "lowest_plasmon_eV": 10.6, "interband_onset_eV": null, "reflectance_percent": {"450 nm": 57, "550 nm": 58, "633 nm": 57, "650 nm": 57}, "permittivity_at_633_nm": {"ε1": -3.3, "ε2": 19}, "interband_ε2": {"0.5 eV": 23, "0.75 eV": 29, "1 eV": 40, "1.25 eV": 36, "1.5 eV": 26, "2 eV": 19, "3 eV": 11, "5 eV": 5.0}, "plasmonic_quality_−ε1/ε2_at_633_nm": 0.17, "colour_CIELAB": {"L*": 80, "a*": -1, "b*": 0, "C*": 1}, "sunlight_absorbed_by_an_opaque_piece_percent": 41, "daylight_through_a_10_nm_film_percent": 24, "width_of_hyperbolic_range_eV": 0.0, "absorption_of_a_small_sphere_in_water_um2_per_um3": {"400 to 700 nm": 18, "700 to 1350 nm": 4.8}, "mean_interband_ε2_from_800_to_2500_nm": 32}, "structure": {"cell": {"a": 3.964, "c": 11.996}, "sites": [["La", "1a", 0, 0, 0], ["La", "2g", 0, 0, 0.3368], ["Mg", "2h", 0.5, 0.5, 0.1644], ["In", "1d", 0.5, 0.5, 0.5]], "relaxed_in": "r²SCAN", "starting_structure": "a calculated one from the Alexandria database"}, "ground_state": {"method": "r²SCAN", "program": "dft", "energy_above_hull_meV_per_atom": 34, "magnetic_order": "ferromagnetic", "kind_of_order_is_decided_in_this_method": false}, "notes_on_the_results": {"notes": ["The free electrons' plasma energy is 2.90 eV (2.8 across c and 3.1 along c). The plasmon is given for light polarised along c, where the crystal conducts best. That polarisation's ε₁ first rises through zero at 0.58 eV, but with an ε₂ of 22 that is too damped to count as a plasmon. The lowest zero that is sharp, or has little loss, is the plasmon at 10.60 eV.", "Up to 8 eV, the mean ε₂ of the transitions between bands has local peaks of 41 at 1.1 eV and 5.2 at 5.5 eV. For light polarised along c, the ε₂ of the transitions between bands is already over 1 at 0.3 eV, the lowest energy that is looked at, so no onset is given. A clear window, in which it stays under 1 just above the plasmon, is looked for only where the plasmon lies under 5 eV.", "Between 0.5 and 5 eV, a small sphere of it in water absorbs with its most prominent peak at 4.40 eV, where its cross-section for each volume is 110 μm² per μm³ and ε is −2.5 + 4.0i for the polarisation that absorbs most. The sphere's plasmon needs ε₁ near −3.5 and a small ε₂.", "From 1.17 eV to 1.33 eV, ε₁ is negative for one polarisation and positive for another, and that is the widest of several such stretches. But to count as hyperbolic it has to be larger in size than ε₂ in both, and no such range is 0.05 eV wide. Within that stretch it comes nearest at 1.26 eV, where ε is −4.5 + 36i across c and 4.4 + 36i along c.", "The remaining notes are on the crystal's structure and ground state.", "Another structure of this formula, one from Alexandria in space group Cmmm, lies 15 meV per atom below the crystal.", "The magnetic order is undecided, since the lowest states are too close to rank with confidence. DFT often gives a metal weak moments that the real one lacks, so this one's may not be real."]}, "run_times": {"this_property": ["r²SCAN single point with independent-particle optics (6 atoms, 486 k-points, 122 bands, k·p interpolation between the k-points, spin-polarised): 6.4 min on 4 vCPUs (Intel Xeon)."]}}